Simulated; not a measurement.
{"formula": "SrTa2O6", "space_group": "P-31m", "property": "Bader charges", "method": {"name": "r²SCAN, with Bader's analysis of the density", "program": "our DFT code", "known_error": "In our tests on over 100 crystals, our DFT code's and VASP's mean charges of an element differed by 0.01 e in the median, and by about 0.3 e at most, in perchlorates, where our DFT code's match a calculation with all the electrons."}, "notes": ["A Bader charge is not an oxidation state: in a salt it's usually smaller, and in an alloy it also counts how the atoms share the space.", "Our own script averages the atoms' charges, and gives any maximum of the density on a bond between two like atoms of a non-metal or metalloid to those atoms.", "The values leave out spin–orbit coupling.", "The remaining notes are on the crystal's structure and ground state.", "In a wide-gap oxide of Ti, V, Nb, Ta, Mo or W, the gap in r²SCAN is typically 0 to 15% below the measured edge of absorption, by our tests."], "values": {"mean_charges_e": {"Sr": 1.72, "Ta": 3.01, "O": -1.29}, "mean_basin_volumes_Å3": {"Sr": 17.8, "Ta": 9.0, "O": 15.7}}, "structure": {"cell": {"a": 5.314, "c": 5.305}, "sites": [["Sr", "1a", 0, 0, 0], ["Ta", "2d", "1/3", "2/3", 0.5], ["O", "6k", 0.3817, 0, 0.2934]], "relaxed_in": "r²SCAN", "starting_structure": "a calculated one from the Alexandria database"}, "ground_state": {"method": "r²SCAN", "program": "our DFT code", "energy_above_hull_meV_per_atom": 36, "magnetic_order": "none"}, "notes_on_the_results": {"notes": ["The remaining notes are on the crystal's structure and ground state.", "The crystal lies 36 meV per atom above another structure of this formula, a measured one (COD 1534928) in space group Pnma."]}, "run_times": {"this_property": ["Our DFT code, r²SCAN single point with Bader charges (9 atoms, 7×7×7 k-mesh): 12 s on 4 vCPUs (AMD EPYC)."]}}